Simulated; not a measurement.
{"formula": "Lu2NiGeO6", "space_group": "R-3", "property": "refractive index and optical absorption", "method": {"name": "r²SCAN+U by independent particles, moved to HSE06's gap, without excitons, local fields, phonons or spin–orbit coupling", "program": "dft", "known_error": "We have no test on magnets, and in our tests on 54 other crystals with direct gaps over 1.2 eV, it missed the refractive index measured below the gap by 3% on average."}, "notes": ["In a magnet one shift for all transitions is crude, and those within an ion's own shell, which colour many such crystals, are missing.", "r²SCAN puts lutetium's filled 4f level too high, so it may form the valence top here or mix into it, where a real crystal's doesn't.", "The onsets share the error of HSE06's gap. In our tests on 44 magnetic insulators of 3d metals, HSE06 missed the measured gap, mostly an edge of absorption, by 0.7 eV on average, and was usually too wide.", "The remaining notes are on the crystal's structure and ground state.", "In our tests on oxides of divalent Mn or Ni, the gap in r²SCAN with a U was mostly too narrow, by up to 1.8 eV.", "r²SCAN+U can choose the wrong magnetic order, or give one to a crystal that really has none."], "values": {"refractive_index_at_long_wavelengths": 2.0, "electronic_permittivity": 4.01, "refractive_index_at_589_nm": 2.03, "refractive_index_at_589_nm_by_polarisation": {"across c": 2.05, "along c": 2.0}, "birefringence_at_long_wavelengths": 0.054, "birefringence_at_589_nm": 0.056, "abbe_number": 49, "onset_of_direct_absorption_at_1_per_μm_eV": 5.54, "onset_above_band_gap_eV": 0.33, "onset_of_direct_absorption_at_10_per_μm_eV": 6.3, "direct_absorption_at_589_nm_per_μm": 0, "efficiency_of_an_ideal_solar_cell_0.5_μm_thick_by_direct_absorption_percent": 0.0}, "structure": {"cell": {"a": 5.405, "c": 12.856}, "sites": [["Lu", "6c", 0, 0, 0.2668], ["Ni", "3a", 0, 0, 0], ["Ge", "3b", 0, 0, 0.5], ["O", "18f", 0.0283, 0.4126, 0.2522]], "relaxed_in": "r²SCAN+U (U = 2.4 eV on Ni)", "starting_structure": "a calculated one from the Alexandria database"}, "ground_state": {"method": "r²SCAN+U", "program": "dft", "energy_above_hull_meV_per_atom": 99, "magnetic_order": "antiferromagnetic"}, "notes_on_the_results": {"notes": ["Every transition is moved up by 1.19 eV, which makes the least direct gap 5.25 eV, as in HSE06. The band gap in HSE06 is 5.21 eV, and without phonons nothing is absorbed between the two.", "The transition across r²SCAN+U's least direct gap is forbidden or nearly so: its Kane energy 2|p|²/m is under 0.01 eV. The first transition at that point whose mean Kane energy is 1 eV or more lies 2.82 eV higher.", "Some polarisation reaches 1 per μm at 5.45 eV, and at 5.64 eV all of them do, a spread of 0.18 eV. By axis, it is first reached at 5.59 eV across c and 5.51 eV along c.", "Up to 12 eV, the mean ε₂, smoothed by 0.1 eV, has a peak of 5.7 at 9.5 eV."]}, "run_times": {"this_property": ["HSE06 single point with band energies (20 atoms, 24 k-points, bands at 7 k-points, spin-polarised): 2.2 min on 16 vCPUs (Intel Xeon).", "r²SCAN+U single point with independent-particle optics (20 atoms, 216 k-points, 200 bands, k·p interpolation between the k-points, spin-polarised): 4.2 min on 16 vCPUs (Intel Xeon).", "r²SCAN+U single point with independent-particle optics (20 atoms, 216 k-points, 1 k-point for the optics, 62 empty bands, spin-polarised): 44 s on 16 vCPUs (AMD EPYC).", "Together these used 1.9 vCPU-hours."]}}